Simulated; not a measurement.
{"formula": "Rh4ZnGe2", "space_group": "P4/mmm", "property": "optical response and colour of a metal", "method": {"name": "r²SCAN", "program": "dft", "known_error": "In our tests on 21 metals, its reflectance near 633 nm missed the measured one by 4 percentage points in the median, but by 19 to 28 in copper, TiN and AuAl₂, and in an earlier test by 38 in VN."}, "notes": ["The spectrum is that of independent particles, without local fields or spin–orbit coupling. The free electrons' damping isn't calculated, but taken as 0.1 eV. The transitions between bands are smeared by 0.1 eV, and their lifetimes, which would smooth peaks and dips, are left out.", "A reflectance is a flat surface's at normal incidence, and the colour is that of its mirror reflection in daylight. They and ε are means over polarisations. The film is free-standing and has that mean ε, and the sunlight is AM1.5G. The sphere is far smaller than the wavelength, and a value for a range is a mean over photon energy. The dip is the lowest clear local minimum from 390 to 750 nm, and its place is only rough.", "The lowest plasmon is taken as the first energy at which ε₁ rises through zero with an ε₂ under 2, or under 5 if that zero is sharp. The strongest peak of energy loss can lie far higher. Over 8 eV ε₁ often grazes zero, so the plasmon can be many eV wide, and another zero could have counted. Its energy hasn't been tested against measurement."], "values": {"unscreened_plasma_energy_of_free_electrons_eV": 5.97, "polarisation_of_plasmon_and_onset": "none, as they are those of the mean ε", "lowest_plasmon_eV": 20.35, "interband_onset_eV": null, "reflectance_percent": {"450 nm": 46, "550 nm": 47, "633 nm": 50, "650 nm": 51}, "permittivity_at_633_nm": {"ε1": -0.07, "ε2": 16}, "dip_in_reflectance": {"wavelength_nm": 420, "reflectance_percent": 42}, "interband_ε2": {"0.5 eV": 17, "0.75 eV": 14, "1 eV": 15, "1.25 eV": 16, "1.5 eV": 17, "2 eV": 15, "3 eV": 11, "5 eV": 6.1}, "plasmonic_quality_−ε1/ε2_at_633_nm": 0.0, "colour_CIELAB": {"L*": 75, "a*": 0, "b*": 2, "C*": 2}, "sunlight_absorbed_by_an_opaque_piece_percent": 43, "daylight_through_a_10_nm_film_percent": 29, "width_of_hyperbolic_range_eV": 0.0, "absorption_of_a_small_sphere_in_water_um2_per_um3": {"400 to 700 nm": 17, "700 to 1350 nm": 7.4}, "mean_interband_ε2_from_800_to_2500_nm": 15}, "structure": {"cell": {"a": 4.142, "c": 5.834}, "sites": [["Rh", "4i", 0, 0.5, 0.2549], ["Zn", "1a", 0, 0, 0], ["Ge", "1b", 0, 0, 0.5], ["Ge", "1c", 0.5, 0.5, 0]], "relaxed_in": "r²SCAN", "starting_structure": "a guess, made by putting other elements into another crystal's structure, and relaxing or resizing it with learned potentials"}, "ground_state": {"method": "r²SCAN", "program": "dft", "energy_above_hull_meV_per_atom": 11, "magnetic_order": "none"}, "notes_on_the_results": {"notes": ["The mean ε₁ first rises through zero at 1.97 eV, but with an ε₂ of 16 that is too damped to count as a plasmon. The lowest zero that is sharp, or has little loss, is the plasmon at 20.35 eV. By axis, the lowest plasmons are: none under 8 eV (a zero at 2.05 eV is too damped) across c and 6.35 eV (a zero at 1.58 eV is too damped) along c.", "Up to 8 eV, the mean ε₂ of the transitions between bands has a local peak of 18 at 1.6 eV. It is already over 1 at 0.3 eV, the lowest energy that is looked at, so no onset is given. A clear window, in which it stays under 1 just above the plasmon, is looked for only where the plasmon lies under 5 eV.", "At 633 nm, by axis, ε is −0.89 + 16i across c and 1.6 + 16i along c. Depending on the polarisation, it reflects 51% across c and 48% along c, a contrast of 3 points.", "The absorption of a small sphere of it in water has no strong, clear peak between 0.5 and 5 eV, but rises to 63 μm² per μm³ by 5 eV. The sphere's plasmon needs ε₁ near −3.5 and a small ε₂.", "From 5.56 eV to 6.34 eV, ε₁ is negative for one polarisation and positive for another, and that is the widest of several such stretches. But to count as hyperbolic it has to be larger in size than ε₂ in both, and no such range is 0.05 eV wide. Within that stretch it comes nearest at 6.13 eV, where ε is 1.1 + 5.4i across c and −1.1 + 5.2i along c."]}, "run_times": {"this_property": ["r²SCAN single point with independent-particle optics (7 atoms, 576 k-points, 107 bands, k·p interpolation between the k-points): 81 s on 4 vCPUs (AMD EPYC)."]}}